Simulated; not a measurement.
{"material": "amorphous Hf₅₀Al₃₇Ta₁₃ oxide", "nominal_atomic_percent": {"Al": 12.85, "Hf": 17.36, "O": 65.28, "Ta": 4.51}, "how_its_cells_were_made": "The learned potential PET-MAD-S 1.6 cooled 6 melts of about 100 atoms (starting temperature 4100 to 4400 K) at 90 to 96 K/ps, with its pressure corrected to DFT's, to 45% of their starting temperature, and then to 300 K in a few ps. VASP, in r²SCAN+rVV10 without spin, then relaxed each glass's atoms and volume at 0 K. Springs kept the hot anions from pairing. So fast a quench leaves more disorder than a real glass has, and the composition may really crystallise or unmix.", "cells": 6, "density": {"method": "The volume that VASP's r²SCAN+rVV10 gave after the learned potential's quench.", "known_error": "It was 4% from the measured density (root mean square) in 45 oxide glasses and dense films.", "g_per_cm3": 7.52}, "thermal_conductivity": {"method": "Calculated by the harmonic theory of Allen and Feldman, in r²SCAN+rVV10 without spin, by our plane-wave PAW DFT code. That relaxed each cell's atoms again at its volume, to 0.003 eV/Å, and found its force constants by perturbation theory, at 500 eV and Γ. They were interpolated to 4×4×4 wavevectors, with the long-ranged forces of the Born charges. A mode's diffusivity sums its couplings to the others by the heat flux, and we gave that sum's delta function a Gaussian's standard deviation of 1.2 to 1.3 meV, which is four spacings of the lower half of the modes. The modes have Bose–Einstein statistics, and the structure is frozen at every temperature. Anharmonicity, the long free paths of sound waves, any electrons' heat and a film's interfaces are left out.", "known_error": "It usually reads low, and it failed its check on films. For about 55 bulk oxide glasses at room temperature, it gave a median 0.8 of the measured value, and 0.65 to 1.1 for eight in ten. About a quarter of those were measured as diffusivities, which we multiplied by our own heat capacities. For 19 oxide and nitride films the median was 0.8 too, but that range was 0.5 to 1.6, and it predicted the changes between one laboratory's films no better than assuming none. In–Zn and In–Ga–Zn oxides read 0.45 to 0.75, and no oxide of Hf or Zr could be checked. Other temperatures are nearly unchecked, and the cold values can be much lower still, as Si₃N₄'s was at 100 K.", "numerical_tests": "In tests on three to fourteen oxide cells each, other k-points, a higher cutoff or HSE06 moved the value at 300 K by under 2%. Twice the atoms moved Al₂O₃'s by 2%, and SiO₂'s by −1 ± 8%. VASP's force constants, with our own sum, agreed within 3% in two cells.", "at_300_k_w_per_m_k": 0.851, "its_standard_error_over_the_cells": 0.02, "by_cell_at_300_k_w_per_m_k": {"1": 0.875, "2": 0.786, "3": 0.918, "4": 0.864, "5": 0.878, "6": 0.783}, "thermal_diffusivity_at_300_k_mm2_per_s": 0.336, "by_temperature_w_per_m_k": {"100 K": 0.379, "150 K": 0.545, "200 K": 0.677, "250 K": 0.777, "300 K": 0.851, "400 K": 0.946, "500 K": 1.0, "600 K": 1.03}}, "minimum_thermal_conductivity": {"method": "Cahill and Pohl's formula, for comparison, with the speeds of sound from Voigt's averages of VASP's r²SCAN+rVV10 elastic constants. For those a learned potential proposed how the ions follow a strain.", "known_error": "For about 75 oxides and nitrides, the value at 300 K was a median 1.0 times the measured one, and 0.7 to 1.6 for eight in ten. Such cells' Young's moduli average about a fifth under the measured ones, so the speeds are probably a tenth low.", "longitudinal_and_transverse_speeds_km_per_s": [5.14, 2.68], "at_300_k_w_per_m_k": 1.0, "at_high_temperature_w_per_m_k": 1.1}, "thermodynamics": {"method": "Our harmonic sums over the same r²SCAN+rVV10 modes of our DFT code, at constant volume.", "known_error": "They weren't checked against measurements. They leave out anharmonicity, expansion, the glass transition and the configurational entropy.", "heat_capacity_j_per_g_k": {"100 K": 0.129, "150 K": 0.198, "200 K": 0.257, "250 K": 0.302, "300 K": 0.337, "400 K": 0.382, "500 K": 0.409, "600 K": 0.425}, "vibrational_entropy_at_300_k_j_per_k_and_mole_of_atoms": 18.0, "zero_point_energy_mev_per_atom": 75.7}, "vibrations": {"method": "Our sums over the same harmonic r²SCAN+rVV10 modes and Allen–Feldman diffusivities of our DFT code, with the cells pooled. A participation ratio is 1 where all atoms share a mode's energy equally.", "known_error": "They weren't checked against measurements. In four cells of various glasses, VASP's wavenumbers agreed within about 5 cm⁻¹ (root mean square). So small a cell describes the lowest band poorly, and overstates a localised mode's participation ratio.", "columns": ["per cent of the modes", "their mean diffusivity in mm²/s", "per cent of the conductivity at 300 K", "their mean participation ratio at Γ", "per cent of the infrared intensity at Γ, by the Born charges of every cell"], "by_wavenumber_per_cm": {"0 to 100": [8.2, 0.543, 18.3, 0.19, 0.8], "100 to 200": [15.8, 0.35, 21.9, 0.27, 4.0], "200 to 300": [14.1, 0.307, 15.9, 0.39, 12.8], "300 to 400": [13.8, 0.317, 14.4, 0.39, 16.6], "400 to 500": [13.7, 0.312, 12.2, 0.36, 19.2], "500 to 600": [11.8, 0.284, 8.1, 0.33, 19.7], "600 to 700": [8.9, 0.274, 4.8, 0.28, 13.6], "700 to 800": [7.3, 0.264, 3.0, 0.25, 7.4], "800 to 900": [5.2, 0.193, 1.2, 0.13, 4.5], "900 to 1000": [1.2, 0.1, 0.1, 0.05, 1.5], "1000 to 1100": [0.1, 0.016, 0.0, 0.02, 0.1]}}, "dielectric_response": {"method": "Perturbation theory in r²SCAN+rVV10 by our DFT code, on a shifted 2×2×2 mesh, with the ions' part from the harmonic modes at Γ. One soft mode can dominate that part in a cell, so these are medians over every cell.", "known_error": "These weren't themselves checked against measurements. In 356 oxide cells both constants were a median 2% above those of a method in VASP, whose static constant erred by about 25% against measured oxides. That one was 1.6 to 1.8 times too high for five of nine films with much La or Zr, and only 0.4 to 0.6 of the four highest measured constants, those of Nb₂O₅, SrTa₂O₆, LaLuO₃ and a bismuth borate.", "electronic_dielectric_constant": 3.94, "static_dielectric_constant": 17.1, "mean_born_charges_e": {"Al": 3.07, "Hf": 4.9, "O": -2.29, "Ta": 5.62}}, "run_times": ["r²SCAN+rVV10 relaxation, perturbation theory with a field and Allen–Feldman sums in our DFT code, 6 runs (98 to 103 atoms): 606 to 691 s each on 16 vCPUs (AMD EPYC)."]}